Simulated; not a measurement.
{"formula": "Bi2S6O21", "space_group": "P-1", "property": "spin–orbit splittings at the band edges", "method": {"name": "r²SCAN with spin–orbit coupling", "program": "dft", "known_error": "In our tests on 11 semiconductors with no atom heavier than tellurium, r²SCAN's split-off energies were typically 5% under the measured ones (in Carrier and Wei, arXiv:cond-mat/0403409), while its gaps are usually too narrow, and its spin splittings have had only one test against measurement (Sakano et al., arXiv:1205.3005)."}, "notes": ["The bands, and so the gap, were made self-consistent with spin–orbit coupling, with no atom moved.", "The crystal has an inversion, which with time reversal keeps every level twofold, so no band's spins are split.", "Coordinates of k are in the reciprocal axes of the conventional cell.", "The remaining notes are on the crystal's structure and ground state.", "With spin–orbit coupling a gap in r²SCAN is usually too narrow, so it needn't be nearer the real one than the gap without."], "caution": "The crystal's structure or ground state is in some doubt; see the notes after the results.", "structure": {"cell": {"a": 6.623, "b": 10.239, "c": 11.66, "alpha": 90.78, "beta": 96.42, "gamma": 94.46}, "sites": [["Bi", "2i", 0.0821, 0.0927, 0.2639], ["Bi", "2i", 0.3326, 0.4138, 0.7196], ["S", "2i", 0.0812, 0.8112, 0.4512], ["S", "2i", 0.1413, 0.445, 0.2375], ["S", "2i", 0.172, 0.1672, 0.9297], ["S", "2i", 0.2023, 0.6686, 0.9063], ["S", "2i", 0.4268, 0.0694, 0.7733], ["S", "2i", 0.4586, 0.7022, 0.5398], ["O", "2i", 0.0028, 0.9106, 0.1304], ["O", "2i", 0.0054, 0.5087, 0.6904], ["O", "2i", 0.0236, 0.422, 0.1108], ["O", "2i", 0.0314, 0.8035, 0.569], ["O", "2i", 0.0747, 0.2476, 0.6344], ["O", "2i", 0.16, 0.9409, 0.42], ["O", "2i", 0.1761, 0.7761, 0.8259], ["O", "2i", 0.1834, 0.1666, 0.0529], ["O", "2i", 0.206, 0.2969, 0.8826], ["O", "2i", 0.2148, 0.3203, 0.2734], ["O", "2i", 0.2256, 0.703, 0.0254], ["O", "2i", 0.2433, 0.0081, 0.707], ["O", "2i", 0.2609, 0.7162, 0.442], ["O", "2i", 0.306, 0.5423, 0.2217], ["O", "2i", 0.3455, 0.5789, 0.8708], ["O", "2i", 0.3702, 0.0881, 0.9049], ["O", "2i", 0.3736, 0.6258, 0.6294], ["O", "2i", 0.4087, 0.0141, 0.2096], ["O", "2i", 0.4178, 0.3733, 0.5282], ["O", "2i", 0.4577, 0.1683, 0.426], ["O", "2i", 0.4846, 0.1992, 0.7338]], "relaxed_in": "r²SCAN", "starting_structure": "a calculated one from the Materials Project"}, "values": {"r²SCAN_gap_without_the_coupling_eV": 4.92, "r²SCAN_gap_with_the_coupling_eV": 3.76, "valence_top_at": "zone-boundary point k = (0.5, 0, −0.5)", "conduction_bottom_at": "near k = (−0.26, 0.16, 0.5)", "valence_spin_splitting_meV": 0, "valence_spin_splitting_coefficient_α_eV_Å": 0, "conduction_spin_splitting_meV": 0, "conduction_spin_splitting_coefficient_α_eV_Å": 0}, "ground_state": {"method": "r²SCAN", "program": "dft", "energy_above_hull_meV_per_atom": 0, "magnetic_order": "none"}, "notes_on_the_results": {"notes": ["Without the coupling, neither edge is a threefold level that lies clear of the other bands, so no split-off energy is given.", "The remaining notes are on the crystal's structure and ground state.", "The ground state's band edges weren't searched for again with spin–orbit coupling, so its gap with that may be too wide.", "Without spin–orbit coupling, a wide gap in r²SCAN of an oxide of Bi is typically within about 10% of the measured edge of absorption."]}, "run_times": {"this_property": ["r²SCAN+SOC single point with band energies (58 atoms, 16 k-points, with a search for the band edges over many further k-points): 69 s on 16 vCPUs (AMD EPYC)."]}}